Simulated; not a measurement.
{"formula": "Ba4Ir3TaO12", "space_group": "R-3m", "property": "electronic permittivity and Born charges", "method": {"name": "HSE06 perturbation theory, with the ions held, on the structure from r²SCAN", "program": "dft", "known_error": "In our tests of HSE06 on 19 crystals without moments, the electronic permittivity was typically 2% from the measured one, and at worst 35% too low."}, "notes": ["The indices and the reflectance, at normal incidence, hold well below the gap and above the vibrations, and the polarisability is by Clausius and Mossotti's relation. A single permittivity is a mean over directions, and the single index and the reflectance follow from the mean electronic permittivity. The principal indices are listed lowest first, and the birefringence is their spread.", "Tensors have x along a and y in the plane of a and b, and a Born tensor is that of the atom at its site's listed position, with a row for each direction of the field. An element's sites are numbered in the structure's order.", "The structure's stability wasn't tested in HSE06.", "The values leave out spin–orbit coupling."], "caution": "Some of these results are doubtful; see the notes after them.", "structure": {"cell": {"a": 5.784, "c": 28.613}, "sites": [["Ba", "6c", 0, 0, 0.2145], ["Ba", "6c", 0, 0, 0.3706], ["Ir", "3a", 0, 0, 0], ["Ir", "6c", 0, 0, 0.0877], ["Ta", "3b", 0, 0, 0.5], ["O", "18h", 0.1598, 0.8402, 0.9563], ["O", "18h", 0.1632, 0.8368, 0.5394]], "relaxed_in": "r²SCAN", "starting_structure": "a guess, made by putting other elements into another crystal's structure, and relaxing or resizing it with learned potentials"}, "values": {"electronic_permittivity": 6.01, "refractive_index": 2.45, "principal_refractive_indices": [2.173, 2.173, 2.93], "birefringence": 0.756, "reflectance_below_the_gap": 0.177, "electronic_polarisability_Å3_per_formula_unit": 41.3, "electronic_permittivity_tensor": [[4.72, 0, 0], [0, 4.72, 0], [0, 0, 8.58]], "born_charges_e": [{"site": "Ba1", "mean": 3.3, "tensor": [[3.13, 0, 0], [0, 3.13, 0], [0, 0, 3.64]]}, {"site": "Ba2", "mean": 2.69, "tensor": [[3.08, 0, 0], [0, 3.08, 0], [0, 0, 1.89]]}, {"site": "Ir1", "mean": 4.57, "tensor": [[1.6, 0, 0], [0, 1.6, 0], [0, 0, 10.51]]}, {"site": "Ir2", "mean": 1.2, "tensor": [[2.48, 0, 0], [0, 2.48, 0], [0, 0, -1.35]]}, {"site": "Ta", "mean": 9.82, "tensor": [[8.18, 0, 0], [0, 8.18, 0], [0, 0, 13.11]]}, {"site": "O1", "mean": -1.66, "tensor": [[-2.19, 0.62, -0.01], [0.62, -1.47, 0.01], [-0.17, 0.1, -1.32]]}, {"site": "O2", "mean": -3.13, "tensor": [[-3.27, 0.99, -1.33], [0.99, -2.12, 0.77], [-2.81, 1.62, -4.01]]}]}, "ground_state": {"method": "r²SCAN", "program": "dft", "energy_above_hull_meV_per_atom": 0, "magnetic_order": "none"}, "notes_on_the_results": {"notes": ["Where the gap without exact exchange is narrow or closed, as it is here, HSE06's electronic permittivity can be far off.", "The remaining notes are on the crystal's structure and ground state.", "In r²SCAN, a gap as narrow as this crystal's is often half the real one, or less."]}, "run_times": {"this_property": ["HSE06 single point (20 atoms, 32 k-points): 34 s on 16 vCPUs (Intel Xeon).", "HSE06 DFPT permittivity and Born charges with their ground state (20 atoms, 32 k-points, further k-points of its own for the field's response): 6.2 min on 32 vCPUs (Intel Xeon).", "Together these used 3.5 vCPU-hours."]}}